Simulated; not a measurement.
{"formula": "FeNiAl2", "space_group": "Fm-3m", "property": "plasma frequency and Fermi velocity", "method": {"name": "r²SCAN", "program": "The DFT code and BoltzTraP2 26.3.1", "known_error": "In our tests on 28 metals, its plasma frequencies missed the measured ones by 13% in the median and were mostly too high, most of all in the magnets Fe and FeSn, at 1.7 and 2.6 times the measured."}, "notes": ["BoltzTraP2 interpolated the bands from 1881 irreducible k-points. The sums over the Fermi surface are at 300 K, without spin–orbit coupling. The plasma frequency is Drude's, unscreened. All electrons are taken to have one mean free path λ, which isn't calculated. Correlations that make electrons heavier are left out.", "These are the figures of the magnetic order that is given, and can change much with that order.", "The remaining notes are on the crystal's structure and ground state.", "r²SCAN puts the magnetic metals Cr, Fe and Co too low in energy beside many of their compounds, so one that has been made can seem unstable, most of all where that element is among its competing phases.", "r²SCAN can give a metal moments that are too large, or that the real one lacks, and can choose the wrong order."], "caution": "The crystal's structure or ground state is in some doubt; see the notes after the results.", "values": {"plasma_frequency_eV": 2.86, "rms_fermi_velocity_1e5_m_per_s": 3.52, "resistivity_times_mean_free_path_1e-16_ohm_m2": 21.9}, "structure": {"cell": {"a": 5.743}, "sites": [["Fe", "4a", 0, 0, 0], ["Ni", "4b", 0.5, 0.5, 0.5], ["Al", "8c", 0.25, 0.25, 0.25]], "relaxed_in": "r²SCAN", "starting_structure": "a calculated one from the Open Quantum Materials Database"}, "ground_state": {"method": "r²SCAN", "program": "dft", "energy_above_hull_meV_per_atom": 37, "magnetic_order": "antiferromagnetic"}, "notes_on_the_results": {"notes": ["On their own k-mesh, these sums have 0.30 states per eV and atom at the Fermi level.", "The remaining notes are on the crystal's structure and ground state.", "Another structure of this formula, one from OQMD in space group P4/mmm, lies 23 meV per atom below the crystal.", "In its magnetic order, a distortion strains the crystal by up to 1.4%, which is averaged out in the structure that is given."]}, "run_times": {"this_property": ["r²SCAN single point with band energies, 13 runs (16 atoms, 1,728 k-points, spin-polarised): from 42 s (bands at 46 k-points) to 92 s (bands at 471 k-points) on 16 vCPUs (AMD EPYC), summing to 14 min.", "BoltzTraP2, band interpolation and Boltzmann transport, 5 runs (16 atoms, 16 bands): from 6 s (46 irreducible k-points) to 28 s (1,881 irreducible k-points) on 4 vCPUs (AMD EPYC), summing to 59 s.", "Together these used 3.9 vCPU-hours."]}}